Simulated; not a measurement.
{"formula": "Sr4Nb2O9", "space_group": "P6_3/m", "property": "Seebeck coefficient against doping and temperature", "of": {"carriers": "holes"}, "method": {"name": "Boltzmann equation at a constant relaxation time, on r²SCAN's bands with spin–orbit coupling", "program": "The DFT code and BoltzTraP2 26.3.1", "known_error": "In our only tests with gaps over 1 eV in r²SCAN, on three oxides and TiCoSb, whose gaps reach 2.2 eV, it fell short of all 14 measured coefficients, typically by a third. Our checks add no k-points between the lines that a note describes, so a value can occasionally be off by several times what they show, above all where many bands cross near an edge, as in a supercell."}, "notes": ["Each mass is that of one parabolic band with as many holes and the same conductivity or Seebeck coefficient.", "The values without an axis are for grains of all orientations side by side.", "While one sign of carrier conducts, the coefficient depends on how the relaxation time changes with energy, and not on its length. The second set of values has scattering in proportion to the density of states, which in doped crystals missed measurements by more, nearly always falling short, and sometimes had the wrong sign.", "Doping only moves the Fermi level in the static crystal's bands, which is crude at 10²¹ per cm³. Phonon drag and polarons are left out, and whether the crystal can be so doped or so heated isn't calculated.", "The remaining notes are on the crystal's structure and ground state.", "In a wide-gap oxide of Ti, V, Nb, Ta, Mo or W, the gap in r²SCAN is typically 0 to 15% below the measured edge of absorption, by our tests."], "caution": "Some of these results are doubtful; see the notes after them.", "structure": {"cell": {"a": 5.884, "c": 15.692}, "sites": [["Sr", "2a", 0, 0, 0.25], ["Sr", "2b", 0, 0, 0], ["Sr", "4f", "1/3", "2/3", 0.139], ["Nb", "4f", "1/3", "2/3", 0.6542], ["O", "6h", 0.448, 0.0375, 0.25], ["O", "12i", 0.0826, 0.3502, 0.6031]], "relaxed_in": "r²SCAN", "starting_structure": "a calculated one from the Alexandria database"}, "values": {"net_doping_per_cm3": [1e+18, 1e+19, 1e+20, 1e+21], "seebeck_coefficient_microvolt_per_K": {"300 K": [754, 556, 358, 160], "600 K": [800, 602, 403, 203], "900 K": [832, 633, 435, 236]}, "seebeck_coefficient_with_scattering_by_density_of_states_microvolt_per_K": {"300 K": [717, 519, 322, 138], "600 K": [793, 594, 396, 200], "900 K": [827, 629, 431, 233]}, "seebeck_coefficient_by_axis_microvolt_per_K": {"a": {"300 K": [757, 559, 360, 162], "600 K": [800, 602, 403, 202], "900 K": [830, 631, 433, 234]}, "c": {"300 K": [null, null, null, null], "600 K": [null, null, null, null], "900 K": [null, null, null, null]}}, "conductivity_over_relaxation_time_1e18_per_ohm_m_s": {"300 K": [0.0053, 0.053, 0.53, 4.6], "600 K": [0.0032, 0.032, 0.32, 2.9], "900 K": [0.0023, 0.023, 0.23, 2.1]}, "conductivity_over_relaxation_time_by_axis_1e18_per_ohm_m_s": {"a": {"300 K": [0.0072, 0.072, 0.71, 6.3], "600 K": [0.0044, 0.044, 0.43, 4.0], "900 K": [0.0032, 0.031, 0.31, 2.9]}, "c": {"300 K": [null, null, null, null], "600 K": [null, null, null, null], "900 K": [null, null, null, null]}}, "fermi_level_below_the_valence_band_top_eV": {"300 K": [-0.17, -0.11, -0.05, 0.01], "600 K": [-0.4, -0.28, -0.16, -0.04], "900 K": [-0.64, -0.46, -0.28, -0.1]}, "conductivity_mass_in_electron_masses": {"300 K": [5.3, 5.3, 5.4, 6.1], "600 K": [8.8, 8.8, 8.9, 9.8], "900 K": [12, 12, 12, 13]}, "seebeck_mass_in_electron_masses": {"300 K": [7.5, 7.5, 7.5, 6.7], "600 K": [5.4, 5.4, 5.3, 4.9], "900 K": [4.6, 4.6, 4.5, 4.3]}, "highest_power_factor_over_relaxation_time_1e10_W_per_m_K2_s": {"300 K": 12, "600 K": 12, "900 K": 12}, "doping_at_that_power_factor_per_cm3": {"300 K": 7e+20, "600 K": 1e+21, "900 K": 1e+21}, "seebeck_coefficient_at_that_power_factor_microvolt_per_K": {"300 K": 193, "600 K": 203, "900 K": 236}, "gap_of_these_bands_eV": 4.33}, "ground_state": {"method": "r²SCAN", "program": "dft", "energy_above_hull_meV_per_atom": 0, "magnetic_order": "none"}, "notes_on_the_results": {"notes": ["The holes are so heavy that they may hop rather than move in bands, which the calculation assumes.", "The bands have a gap of 4.33 eV, against a gap of 4.34 eV without spin–orbit coupling.", "The sums count the calculated bands' states within 1.2 eV of the band edges, with BoltzTraP2's limit on the Fermi function's argument (fd._FD_XMAX) set to 60. For the second set, our script finds the mean squared velocity at each energy in bins of 0.005 meV, on up to eight randomly shifted k-meshes.", "BoltzTraP2 interpolated the bands from 63 k-points that symmetry leaves distinct, and misses further points near the edges by about 2 meV. The crystal's lattice planes lie up to 15.7 Å apart, so each k-point near a band edge was put on a line of 12 across the zone, at right angles to those planes. As a check, the sums were repeated with lines of half as many, and with a Fourier series that is smoother from one line to the next, each time with other random shifts. That changes the given tables of Seebeck coefficients and conductivities by 2% or less, with a coefficient's size taken as at least 86 μV/K and at most 500. Any that it changes by over 5%, or doesn't give, is null, as is an axis's coefficient wherever its conductivity is. So is any mass or power factor that rests on one, or itself changes by over 10%, or whose best doping isn't settled.", "The highest power factor is sought among the dopings of 10¹⁷ to 10²¹ per cm³ that give the coefficient the carriers' own sign, and leave the Fermi level within 0.5 eV of the gap. At 600 and 900 K it is still rising at one of those limits."]}, "run_times": {"this_property": ["r²SCAN+SOC single point with band energies, 2 runs (30 atoms, 32 k-points): 31 s (bands at 18 k-points) and 48 s (bands at 36 k-points) on 16 vCPUs (AMD EPYC).", "r²SCAN+SOC single point with band energies (30 atoms, 32 k-points, bands at 51 k-points): 77 s on 16 vCPUs (Intel Xeon).", "BoltzTraP2, band interpolation and Boltzmann transport, 3 runs (30 atoms, 33 bands): from 37 s (36 irreducible k-points) to 45 s (63 irreducible k-points) on 4 vCPUs (Intel Xeon), summing to 2.0 min.", "Together these used 50 vCPU-minutes."]}}